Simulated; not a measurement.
{"step": "SiH3SiH2* → SiH3* + SiH2*", "face": "hexagonal MoSi₂(10-11)", "about": "Part of a network of reactions for the thermal atomic layer deposition of MoSi2 on itself. The slab was cut from the crystal at rev-vdW-DF2's lattice (a = 4.612, c = 6.600 Å), and is 6.8 Å thick, with its lowest 45% of atoms held and Si outermost. In rev-vdW-DF2 it had the lowest surface energy, by only 0.7%, of 24 endings of 6 low-index faces that aren't polar, each in its smallest cell, at chemical potentials midway between those of the film's equilibria with its two neighbouring solids. In rev-vdW-DF2's tests of this slab with Cl, CO and an adatom, a finer k-mesh than the energies' moved an energy of adsorption by up to 0.02 eV (1.5%), a wider cell (where the site was the same) by 0.02 eV (1.3%), and more held layers by 0.03 eV (2.0%), where the percentages are of those energies' mean size. The solid MoSi2 of a cycle's reactions is the usual form, against which this one's static energy is +0.028 eV an atom in rev-vdW-DF2. The film is taken to be this form of the crystal, though it may grow in another, or be amorphous.", "method": "Plane-wave PAW DFT in our DFT code. rev-vdW-DF2 made the structures and vibrations, from starts that learned potentials proposed, and r²SCAN+rVV10, optB88-vdW and RPBE are single points on those structures. optB88-vdW is close kin to rev-vdW-DF2, so their agreement shows little, and RPBE has no dispersion, so it binds large fragments too weakly. A star marks what is adsorbed. Each fragment is alone in its cell on a clean face, where a film that grows is crowded and rough. Energies are electronic, with no zero-point energy unless they say so. The slab is Mo18Si42, with its lowest 27 atoms held, in a cell of 1.07 nm² by 25 Å, with a dipole correction. Its k-mesh is 2×2 shifted for structures and 3×3 for energies, which are extrapolated from a Gaussian smearing of 0.2 eV. Each energy had a search for lower electronic states. rev-vdW-DF2's also tested for a magnet, and the other methods have spin only where it found one. Wavenumbers are with the slab held still, so by the reduced mass the stretch of a bond to one of its atoms is too low, by up to about half where that atom is much the lighter. Reactants and products are each at their lowest found, and apart, from runs that aren't among those timed here. Atoms count as bonded within 1.22 times the sum of their covalent radii plus 0.1 Å, and hollows of different stacking aren't told apart.", "search": "The learned potential PET-MAD began 18 scans and 40 guesses with the bonds half made, and refined the lowest, which it also tried at 24 other places. Another learned potential climbed from 32 copies of the lowest tops. DFT tried 3 of the lowest paths, and a lower one may exist. Moves between sites and conformers are taken to be faster than the step. One calculator jumped between all these structures, which is the likely cause of any warning on its trajectory's energy.", "known_errors": ["Against 15 barriers of small molecules on Ru, Rh, Ir and NiAl, derived from measurements (three are those of functionals that match molecular beams, one of them RPBE), the mean absolute error was 0.41 eV (46% of the mean size) in rev-vdW-DF2, 0.50 (55%) in r²SCAN+rVV10, 0.35 (39%) in optB88-vdW and 0.16 (18%) in RPBE. On average rev-vdW-DF2 put the 7 from the gas 0.56 eV (77%) too low, the 5 splittings on the surface 0.29 eV (31%) too low and the 3 recombinations 0.28 eV (22%) too high. In rev-vdW-DF2, 29 differences between them of over 0.2 eV (0.87 on average) were 58% off, and 86% had the right sign. So rev-vdW-DF2 missed our pass mark (0.2 eV and 25%, with differences under 50% off and 85% right in sign). RPBE met it. Trends between faces are barely tested. No measured case had a halogen, a precursor or a large ligand, or was on Mo or a silicide.", "A random 162 steps were searched again on PET-MAD alone, about three times as hard and from another seed. In rev-vdW-DF2 its top was over 0.1 eV lower (about 14% of a typical barrier) in 24, and that much higher in 11. Only 10 of the lower ones were converged saddles that lead to the products, and those were at most 0.5 eV lower.", "As a test of the program alone, VASP made r²SCAN+rVV10 single points on the same structures for 1099 steps of smaller fragments without spin. Its barriers differed from our DFT code's by a mean 0.004 eV (0.6% of their mean size), and by at most 0.03."], "outcome": "The top is a saddle that was converged on DFT's forces, with a negative curvature along its mode. DFT relaxations from its two sides gave the structures before and after it. Those could stop at 0.05 eV/Å, so either may be a shelf and no true minimum.", "top_above_the_reactants_eV": {"rev-vdW-DF2": 0.25, "r²SCAN+rVV10": 0.37, "optB88-vdW": 0.31, "RPBE": 0.13, "range": "0.24 eV, 91% of their mean size (0.12 eV without RPBE)"}, "reaction_energy_eV": {"rev-vdW-DF2": -0.61, "r²SCAN+rVV10": -0.65, "optB88-vdW": -0.51, "RPBE": -0.59, "range": "0.14 eV, 24% of their mean size (0.14 eV without RPBE)", "signs": "agree"}, "rates": {"about": "By transition-state theory, at kT/h over the highest in free energy of the top and the two sides, with no tunnelling, diffusion or count of equivalent paths. Where two fragments meet, a constant is per site, and is to be multiplied by both coverages. The adsorbate's atoms vibrate harmonically on a rigid slab, with imaginary modes and those under 50 cm⁻¹ raised to that, which understates the entropy of what is loosely bound.", "°C": [200, 300, 400], "forward": {"rev-vdW-DF2_zero_point_change_to_the_top_eV": -0.02, "rev-vdW-DF2_prefactor_over_the_top_at_300_°C_per_s": "4.9e+13", "log10_rate_constant_per_s": {"rev-vdW-DF2": [11.2, 11.7, 12.1], "r²SCAN+rVV10": [9.9, 10.6, 11.2], "optB88-vdW": [10.5, 11.1, 11.6], "RPBE": [12.5, 12.7, 13.0], "range": [2.6, 2.1, 1.8], "range_without_RPBE": [1.3, 1.1, 0.9]}}, "backward": {"rev-vdW-DF2_zero_point_change_to_the_top_eV": -0.01, "rev-vdW-DF2_prefactor_over_the_top_at_300_°C_per_s": "1.7e+13", "log10_rate_constant_per_s": {"rev-vdW-DF2": [4.2, 5.8, 6.9], "r²SCAN+rVV10": [2.4, 4.3, 5.7], "optB88-vdW": [4.5, 6.1, 7.2], "RPBE": [5.6, 7.0, 7.9], "range": [3.2, 2.7, 2.2], "range_without_RPBE": [2.1, 1.8, 1.5]}}}, "in_rev-vdW-DF2": {"apart": {"SiH3SiH2*": "Si to 1 Si; Si to 1 Mo and 1 Si; H to 1 Mo and 1 Si; H to 1 Si", "SiH2*": "Si to 2 Mo and 2 Si; H to 1 Mo", "SiH3*": "Si to 1 Mo and 1 Si; H to 1 Mo"}, "along_the_path": {"before": {"eV_against_the_top_on_the_structures_mesh": -0.08, "parting_Si1–Si4_Å": 2.39, "bonded": "Si to 2 Mo and 1 Si; H to 1 Mo"}, "top": {"eV_against_the_top_on_the_structures_mesh": 0.0, "parting_Si1–Si4_Å": 2.52, "bonded": "Si to 2 Mo and 1 Si; H to 1 Mo; Si to 1 Si"}, "after": {"eV_against_the_top_on_the_structures_mesh": -0.91, "parting_Si1–Si4_Å": 3.71, "bonded": "Si to 2 Mo and 3 Si; H to 1 Mo and 1 Si; Si to 1 Si"}}, "at_the_top": {"bonds_to_the_slab_Å": {"Si1–Si(s)": [2.52], "Si1–Mo(s)": [2.56, 2.56], "H2–Mo(s)": [1.79], "Si4–Si(s)": [2.78]}, "own_bonds_Å": {"Si1–H2": 1.86, "Si1–H3": 1.51, "Si1–Si4": 2.52, "Si4–H5": 1.5, "Si4–H6": 1.5, "Si4–H7": 1.5}, "bader_charge_e": -0.22, "bader_charges_e": {"Si1": 0.8, "H2": -0.36, "H3": -0.6, "Si4": 1.84, "H5": -0.64, "H6": -0.63, "H7": -0.63}, "work_function_eV": {"clean": 5.07, "with_it": 4.96}, "d_band_centre_of_the_bonded_atoms_when_clean_eV": -0.19, "largest_move_of_a_slab_atom_Å": 0.22, "wavenumbers_cm-1": "105i 81 99 150 169 250 278 348 432 460 549 561 592 832 882 900 1596 2004 2097 2109 2114", "structure_Å": "Si1 0.00 0.00 0.66; H2 -0.54 1.78 0.67; H3 -0.82 -0.54 1.81; Si4 1.78 0.87 2.22; H5 1.00 1.99 2.84; H6 1.79 -0.30 3.15; H7 3.20 1.33 2.10; Mo(s) 0.72 -1.10 -1.55; Mo(s) -0.71 1.71 -1.11; Si(s) 1.90 1.13 -0.55"}}, "notes": ["Past the top further bonds part, to give SiH3* + SiH* + H*, so the path doesn't end at the equation's products, and any backward rate follows only from detailed balance."], "run_times": ["a search for a fragment's poses with the learned potential PET-MAD (67 atoms): 142 s on 16 vCPUs (AMD EPYC).", "a search for a step's saddles with the learned potential PET-MAD (67 atoms): 1,201 s on 16 vCPUs (AMD EPYC).", "rev-vdW-DF2 search for a saddle and its ends in our DFT code, with the learned potential PET-MAD choosing the steps, 2 runs (67 atoms): 278 to 401 s each on 16 vCPUs (AMD EPYC).", "rev-vdW-DF2 relaxation of a slab in our DFT code (60 atoms): 35 s on 16 vCPUs (Intel Xeon).", "rev-vdW-DF2 single point on a slab in our DFT code, with a search for lower electronic states, 3 runs (60 to 67 atoms): 21 to 190 s each on 16 vCPUs (AMD EPYC, Intel Xeon).", "r²SCAN+rVV10 single point on a slab in our DFT code, with a search for lower electronic states, 2 runs (60 to 67 atoms): 94 to 204 s each on 16 vCPUs (Intel Xeon).", "optB88-vdW single point on a slab in our DFT code, with a search for lower electronic states, 2 runs (60 to 67 atoms): 38 to 77 s each on 16 vCPUs (Intel Xeon).", "RPBE single point on a slab in our DFT code, with a search for lower electronic states, 2 runs (60 to 67 atoms): 19 to 33 s each on 16 vCPUs (AMD EPYC, Intel Xeon).", "searches for saddles and their ends with a learned potential, and not DFT (67 atoms): 14 s on one shared H100.", "rev-vdW-DF2 force constants of an adsorbate by finite differences in our DFT code, 2 runs (67 atoms): 311 to 777 s each on 16 vCPUs (Intel Xeon)."]}